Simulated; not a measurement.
{"formula": "Cu3As", "space_group": "Pmmn", "property": "Bader charges", "method": {"name": "r²SCAN, with Bader's analysis of the density", "program": "our DFT code", "known_error": "In our tests on over 100 crystals, our DFT code's and VASP's mean charges of an element differed by 0.01 e in the median, and by about 0.3 e at most, in perchlorates, where our DFT code's match a calculation with all the electrons."}, "notes": ["A Bader charge is not an oxidation state: in a salt it's usually smaller, and in an alloy it also counts how the atoms share the space.", "Our own script averages the atoms' charges, and gives any maximum of the density on a bond between two like atoms of a non-metal or metalloid to those atoms.", "Electrons between the atoms, as in an electride, count as an atom's unless the density has a maximum there."], "caution": "The crystal's structure or ground state is in some doubt; see the notes after the results.", "values": {"mean_charges_e": {"Cu": 0.16, "As": -0.49}, "mean_basin_volumes_Å3": {"Cu": 11.4, "As": 17.1}}, "structure": {"origin_choice": 2, "cell": {"a": 4.236, "b": 5.218, "c": 4.642}, "sites": [["Cu", "2a", 0.25, 0.25, 0.1648], ["Cu", "4e", 0.25, 0.0021, 0.6517], ["As", "2b", 0.25, 0.75, 0.1736]], "relaxed_in": "r²SCAN", "starting_structure": "a calculated one from the Alexandria database"}, "ground_state": {"method": "r²SCAN", "program": "our DFT code", "energy_above_hull_meV_per_atom": 61, "magnetic_order": "none"}, "notes_on_the_results": {"notes": ["The remaining notes are on the crystal's structure and ground state.", "Another structure of this formula, a measured one (COD 9008266) in space group I-43d, lies 54 meV per atom below the crystal."]}, "run_times": {"this_property": ["Our DFT code, r²SCAN single point with Bader charges (8 atoms, 864 k-points): 59 s on 4 vCPUs (Intel Xeon)."]}}